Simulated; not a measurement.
{"formula": "BaRh2In2", "space_group": "Fddd", "property": "Bader charges", "method": {"name": "r²SCAN, with Bader's analysis of the density", "program": "our DFT code", "known_error": "In our tests on over 100 crystals, our DFT code's and VASP's mean charges of an element differed by 0.01 e in the median, and by about 0.3 e at most, in perchlorates, where our DFT code's match a calculation with all the electrons."}, "notes": ["A Bader charge is not an oxidation state: in a salt it's usually smaller, and in an alloy it also counts how the atoms share the space.", "Our own script averages the atoms' charges, and gives any maximum of the density on a bond between two like atoms of a non-metal or metalloid to those atoms.", "Electrons between the atoms, as in an electride, count as an atom's unless the density has a maximum there."], "caution": "The crystal's structure or ground state is in some doubt; see the notes after the results.", "structure": {"origin_choice": 2, "cell": {"a": 5.987, "b": 11.534, "c": 14.373}, "sites": [["Ba", "8a", 0.125, 0.125, 0.125], ["Rh", "16g", 0.125, 0.125, 0.5137], ["In", "16f", 0.125, 0.4417, 0.125]], "relaxed_in": "r²SCAN", "starting_structure": "a calculated one from the Alexandria database"}, "values": {"mean_charges_e": {"Ba": 1.3, "Rh": -0.86, "In": 0.21}, "mean_basin_volumes_Å3": {"Ba": 27.5, "Rh": 24.7, "In": 23.5}}, "ground_state": {"method": "r²SCAN", "program": "our DFT code", "energy_above_hull_meV_per_atom": 10, "magnetic_order": "none"}, "notes_on_the_results": {"notes": ["The remaining notes are on the crystal's structure and ground state.", "The ground state's bands, in r²SCAN, touch or overlap only slightly, and that functional can close a real gap."]}, "run_times": {"this_property": ["Our DFT code, r²SCAN single point with Bader charges (10 atoms, 480 k-points): 13 s on 16 vCPUs (AMD EPYC)."]}}